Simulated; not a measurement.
{"formula": "Y2Zn5In", "space_group": "Cmcm", "property": "relaxed structure and formation energy", "method": {"name": "r²SCAN", "program": "dft", "known_error": "On alloys and other crystals with few anions or none in our tests, it missed measured formation enthalpies by 0.05 eV per atom and volumes by 1.5% on average. Its competing phases and elements may have used any of our builds. Put on one zero, their energies agreed within 0.13 meV per atom in nine of ten, but about one magnetic run in fifty ended in another state."}, "notes": ["A learned potential took the relaxation's first steps, and DFT finished it. No distortion of lower symmetry was looked for, except any that an order of spins or orbitals brings, so the crystal may be unstable against one.", "The hull is built from a list of measured and predicted phases of these elements, in the same method. Most of those were relaxed by a learned potential and then loosely by DFT, which in a few left the potential's cell as it was.", "In our tests the cohesive energies of 22 transition metals missed by 0.4 eV per atom on average, and a compound carries its elements' errors in proportion.", "The states at the Fermi level are averaged over about 0.1 eV.", "A label such as Y1 counts that element's sites, in the structure's order.", "The formation energy is relative to hcp Y (ferromagnetic in r²SCAN, unlike the real metal; the moments lower that metal by about 40 meV per Y atom), hcp Zn and tetragonal In.", "Our list of phases has no other structure of this formula, so none was compared."], "values": {"formation_energy_eV_per_atom": -0.431, "energy_above_hull_meV_per_atom": 23, "cohesive_energy_eV_per_atom": 2.68, "band_gap_eV": 0.0, "states_at_fermi_level_per_eV_per_atom": 0.49, "unenhanced_sommerfeld_coefficient_mJ_per_K2_per_mol_of_atoms": 1.15, "density_g_per_cm3": 6.59, "volume_Å3_per_atom": 19.5, "magnetic_order": "none", "dimensions_of_bonding": 3, "is_polar": false, "nearest_neighbours_Å": {"Zn–Zn": 2.49, "Zn–In": 2.61, "Y–Zn": 3.04}, "neighbours": {"Y1": "10 Zn (2 at 3.17, 4 at 3.28 and 4 at 3.58 Å) and 4 In at 3.23 Å", "Y2": "13 Zn at 3.04 to 3.33 Å and 2 In at 3.22 Å", "Zn1": "6 Zn (2 at 2.50 and 4 at 2.80 Å), 1 In at 2.61 Å and 5 Y (1 at 3.04 and 4 at 3.58 Å)", "Zn2": "6 Zn at 2.49 to 2.80 Å and 4 Y (2 at 3.07, 1 at 3.17 and 1 at 3.24 Å)", "Zn3": "4 Zn (2 at 2.49, 1 at 2.50 and 1 at 2.69 Å), 1 In at 2.65 Å and 5 Y (2 at 3.11, 2 at 3.28 and 1 at 3.33 Å)", "In": "3 Zn (1 at 2.61 and 2 at 2.65 Å) and 6 Y (2 at 3.22 and 4 at 3.23 Å)"}, "shortest_distances_of_other_pairs_Å": {"Y–Y": 3.95}, "lowest_mixture_of_other_formulas": [{"formula": "Y3Zn11", "space_group": "Immm", "share_of_atoms": 0.438, "formation_energy_eV_per_atom": -0.381, "structure_is_from": "the Materials Project"}, {"formula": "YZnIn", "space_group": "P6_3mc", "share_of_atoms": 0.375, "formation_energy_eV_per_atom": -0.593, "structure_is_by_analogy": true}, {"formula": "YZn5", "space_group": "P6/mmm", "share_of_atoms": 0.188, "formation_energy_eV_per_atom": -0.345, "structure_is_from": "the Materials Project"}], "energy_above_that_mixture_meV_per_atom": 23}, "structure": {"cell": {"a": 4.313, "b": 16.079, "c": 9}, "sites": [["Y", "4a", 0, 0, 0], ["Y", "4c", 0, 0.202, 0.25], ["Zn", "4c", 0, 0.3911, 0.25], ["Zn", "8f", 0, 0.1876, 0.6092], ["Zn", "8f", 0, 0.3463, 0.5162], ["In", "4c", 0, 0.5532, 0.25]], "relaxed_in": "r²SCAN", "before_relaxation": {"source": "a calculated one from the Alexandria database", "space_group": "Cmcm", "cell": {"a": 4.343, "b": 16.243, "c": 9.081}, "sites": [["Y", "4a", 0, 0, 0], ["Y", "4c", 0, 0.2018, 0.25], ["Zn", "4c", 0, 0.3908, 0.25], ["Zn", "8f", 0, 0.1882, 0.6089], ["Zn", "8f", 0, 0.3466, 0.5182], ["In", "4c", 0, 0.5523, 0.25]]}}, "notes_on_the_results": {"notes": ["No lower state came from starting with parallel or opposed spins."]}, "run_times": {"relaxation_and_ground_state": ["The learned potential PET-MAD, first guess at the structure, which DFT may not use (16 atoms): 10 s on 4 vCPUs (Intel Xeon).", "r²SCAN single point, 3 runs (16 atoms): from 13 s (120 k-points, light settings) to 30 s (48 k-points, spin-polarised) on 4 vCPUs (AMD EPYC), summing to 57 s.", "r²SCAN single point, 9 runs: from 10 s (16 atoms, 270 k-points) to 24 s (32 atoms, 72 k-points, spin-polarised, light settings) on 16 vCPUs (AMD EPYC), summing to 2.5 min.", "r²SCAN relaxation (16 atoms, 144 k-points, 5 steps): 20 s on 16 vCPUs (AMD EPYC).", "r²SCAN single point with band energies (16 atoms, 160 k-points, bands at 133 k-points): 23 s on 16 vCPUs (AMD EPYC).", "Together these used 55 vCPU-minutes."]}}